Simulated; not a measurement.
{"material": "Pnma CoB(210) on Cmcm TiSi₂(010)", "family": "joints between two conductors", "design": {"substrate": "TiSi2 Cmcm", "film": "CoB", "fit": 1}, "method": "One abrupt interface between two stoichiometric slabs in vacuum, at 0 K, with the film strained to the substrate. Indices are on the axes of each space group's standard setting. Each crystal was relaxed beforehand in r²SCAN+rVV10 in VASP. The learned potential PET-MAD ranked its faces and endings, and with D3 chose the arrangement, and but for magnetic metals and some other magnets set the film's thinning and inner displacements and each slab's far face, which DFT holds as they are. r²SCAN+rVV10 in our DFT code (PAW, 480 eV, dipole correction) relaxed up to 6 Å on each side of the interface, and the same atoms of each slab alone, for up to three pairs of endings. The values are those of the pair with the highest work of separation less the cost of its two cuts, which is the potential's less what the bare slabs gain in DFT.", "check_against_measurements": {"summary": "The works were compared with published values for 30 pairs. The 6 pairs of solid elements, whose values rest on estimated surface energies, were 0.27 J/m² off (root mean square), but the 24 of a metal on a carbide, nitride or boride, mostly measured as liquid drops and then raised by 28% (the median by which the solid metals' calculated surface energies exceed their liquids' measured surface tensions), were 1.3 J/m² too high on average, and their differences hardly beat predicting none (1.15 against 1.26 J/m²). The work functions of 41 faces, nearly all of elements, were 0.31 eV off, and 0.11 eV too low on average. Works between other compounds, and the distance, are unchecked. About a fifth of the library was added after this comparison: most of its magnets, ordered alloys and semimetals, every crystal of over 24 atoms, and those with Pr, Nd or a noble gas.", "properties": {"work of separation": {"bar": "missed, with an error in a change of 1.18 J/m², against a bar of 0.45 and 1.44 for predicting no change", "least_change_taken_as_resolved": "1.45 J/m²"}, "contact potential": {"bar": "missed, with an error in a change of 0.41 eV, against a bar of 0.30 and 0.82 for predicting no change", "least_change_taken_as_resolved": "0.45 eV"}}}, "warnings": ["Nothing tests how far the two crystals would react in time, or whether this interface could be grown. Other faces, endings or oxygen contents can give very different values."], "substrate": {"formula": "TiSi2", "space_group": "Cmcm", "lattice_lengths_A": [3.522, 13.501, 3.563], "face": "(010)", "cells_in_the_ending": 1, "outer_planes_before_relaxing": "Ti, Si at 0.6 Å, Si at 2.2 Å, Ti at 2.8 Å", "on_the_relaxed_bare_face": "each element's outermost atom lies at a depth of 0.0 Å for Ti and 0.1 Å for Si", "bare_work_function_eV": 3.68}, "film": {"formula": "CoB", "space_group": "Pnma", "lattice_lengths_A": [5.106, 3.041, 3.88], "face": "(210)", "cells_in_the_ending": 1, "outer_planes_before_relaxing": "Co₂B₂, Co₂B₂ at 0.6 Å, Co₂B₂ at 2.0 Å, Co₂B₂ at 2.6 Å", "on_the_relaxed_bare_face": "each element's outermost atom lies at a depth of 0.0 Å for B and 0.2 Å for Co", "note": "The lattice lengths are the unstrained crystal's, and the bare levels the strained film's.", "bare_work_function_eV": 5.39}, "fit": "2 cells of CoB(210) on 5 of TiSi₂(010), with [001] along [201], in 62.8 Å² and 156 atoms; the film is strained by +1.9% and +0.0% in the plane and −0.4% along its normal", "values": {"work_of_separation_J_per_m2": 3.95, "shortest_distance_across_A": 2.15, "contact_potential_eV": 1.71}, "standard_errors": {}, "definitions": {"work_of_separation_J_per_m2": "The energy to part the interface into two relaxed slabs, with the film still strained.", "shortest_distance_across_A": "The shortest distance between an atom of the substrate and one of the film.", "contact_potential_eV": "The film's work function less the substrate's, on the bare faces that join."}, "search": ["the learned potential PET-MAD, with D3's dispersion, relaxed 30 placings of 3 pairs of endings, and has a work of separation of 4.14 J/m² for this one", "TiSi₂ ends, before relaxing and in one cell of its face, in Ti, Si at 0.6 Å, Si at 2.2 Å, Ti at 2.8 Å", "CoB ends, before relaxing and in one cell of its face, in Co₂B₂, Co₂B₂ at 0.6 Å, Co₂B₂ at 2.0 Å, Co₂B₂ at 2.6 Å"], "other_endings": ["in the same DFT with TiSi₂ ending in Si, Ti at 0.6 Å, Si₂ at 2.6 Å, which ranks 0.30 J/m² behind: contact potential +1.13 eV and work of separation 3.49 J/m², with a bare work function of 4.26 eV for TiSi₂ and B–Si nearest across (its joined cell's furthest atom, of Si, moved 0.32 Å)", "in the same DFT with TiSi₂ ending in Si₂, Ti at 2.0 Å, Si at 2.6 Å, which ranks 0.47 J/m² behind: contact potential +0.09 eV and work of separation 3.45 J/m², with a bare work function of 5.30 eV for TiSi₂ and B–Si nearest across (its joined cell's furthest atom, of Si, moved 0.28 Å)"], "bonding": "shortest distance across 2.15 Å (B–Ti, the film's atom first); contacts within 1.17 times their covalent radii and 0.7 Å of both atoms' shortest: B–Ti 15.9 per nm² at 2.15–2.81 Å, B–Si 3.2 per nm² at 2.19–2.21 Å, Co–Si 9.6 per nm² at 2.33–2.58 Å, Co–Ti 22.3 per nm² at 2.38–3.04 Å", "structure": {"cell_A": [[-7.045, 3.563, 0.0], [-3.522, -7.127, 0.0], [0.0, 0.0, 38.4]], "symbols": "Si Si Ti Si Si Ti Si Si Ti Si Si Ti Si Si Ti Si Si Ti Si Si Ti Si Si Ti Si Si Ti Si Si Ti Si Si Ti Si Si Ti Si Si Ti Si Si Ti Si Si Ti Si Si Ti Si Si Ti Si Si Ti Si Si Ti Si Si Ti B B Co Co Co Co B B B B Co Co Co Co B B B B Co Co Co Co B B B B Co Co Co Co B B B B Co Co Co Co B B B B Co Co Co Co B B B B Co Co Co Co B B B B Co Co Co Co B B B B Co Co Co Co B B B B Co Co Co Co B B B B Co Co Co Co B B B B Co Co Co Co B B", "substrate_atoms": 60, "positions_from_the_learned_potential_A": [[-7.05, -2.67, 7.48], [-5.29, -0.88, 7.5], [-5.29, -2.67, 9.51], [-7.05, -0.89, 10.0], [-3.52, -2.67, 11.62], [-5.28, -0.89, 12.23], [-5.28, -2.67, 14.19], [-7.04, -0.89, 14.21], [-7.06, -2.67, 16.16], [-5.26, -0.98, 16.85], [-5.15, -2.7, 18.89], [-3.57, -0.7, 18.89], [-7.05, 0.89, 7.48], [-8.81, -4.45, 7.5], [-5.29, 0.89, 9.51], [-7.05, 2.67, 10.0], [-3.52, 0.89, 11.62], [-5.28, 2.67, 12.23], [-5.28, 0.89, 14.18], [-7.04, 2.68, 14.22], [-7.02, 0.89, 16.15], [-8.81, -4.44, 16.71], [-5.35, 0.93, 18.24], [-7.03, -4.46, 18.93], [-3.53, -2.67, 7.48], [-1.76, -0.88, 7.5], [-1.76, -2.67, 9.51], [-3.53, -0.89, 10.0], [-7.05, 0.89, 11.62], [-1.76, -0.89, 12.23], [-1.76, -2.67, 14.19], [-3.52, -0.89, 14.22], [-3.53, -2.68, 16.19], [-1.78, -0.98, 16.89], [-1.86, -2.66, 18.83], [-7.11, 2.64, 18.86], [-3.53, 0.89, 7.48], [-5.29, -4.45, 7.5], [-1.76, 0.89, 9.51], [-7.05, -4.45, 10.0], [-3.52, -6.24, 11.62], [-5.28, -4.45, 12.23], [-1.76, 0.89, 14.19], [-7.05, -4.45, 14.22], [-3.51, 0.89, 16.17], [-5.28, -4.37, 16.91], [-5.29, -6.23, 18.3], [-3.43, -4.64, 18.9], [-3.53, -6.23, 7.48], [-8.81, -0.88, 7.5], [-8.81, -2.67, 9.51], [-3.53, -4.45, 10.0], [-7.05, -2.67, 11.62], [-8.81, -0.89, 12.23], [-8.81, -2.66, 14.19], [-3.53, -4.45, 14.22], [-3.54, -6.23, 16.18], [-8.82, -0.82, 16.86], [-8.74, -2.73, 18.32], [-7.04, -0.88, 18.72], [-0.89, -0.65, 30.92], [-8.89, -1.05, 30.92], [-9.8, -2.9, 30.7], [-1.79, -2.49, 30.7], [-2.86, -0.14, 30.39], [-3.77, -4.13, 30.39], [-4.71, -6.04, 30.46], [-3.81, -2.04, 30.45], [-3.45, -5.69, 29.04], [-7.81, 0.97, 29.04], [-8.76, -0.88, 28.88], [-0.82, -0.44, 28.88], [-5.38, -5.25, 28.46], [-2.78, -2.12, 28.46], [-3.69, -4.0, 28.36], [-2.8, 0.0, 28.36], [-2.41, -3.62, 27.1], [-6.79, 3.04, 27.1], [-7.74, 1.16, 26.96], [-3.33, -5.52, 26.97], [-4.38, -3.18, 26.55], [-1.73, -0.06, 26.54], [-2.66, -1.96, 26.4], [-5.33, -5.07, 26.39], [-1.39, -1.54, 25.16], [-9.28, -2.0, 25.16], [-6.7, 3.23, 25.01], [-2.31, -3.45, 25.01], [-3.36, -1.09, 24.59], [-4.22, -5.12, 24.59], [-1.63, 0.12, 24.45], [-4.28, -2.99, 24.45], [-3.88, -6.62, 23.2], [-8.27, 0.06, 23.2], [-9.22, -1.82, 23.05], [-1.27, -1.4, 23.1], [-2.31, 0.95, 22.65], [-3.19, -3.04, 22.62], [-4.14, -4.94, 22.52], [-3.27, -0.91, 22.52], [-2.9, -4.57, 21.21], [-7.21, 2.12, 21.22], [-8.18, 0.19, 21.06], [-3.78, -6.46, 21.11], [-4.93, -4.13, 20.81], [-2.18, -1.08, 20.83], [-3.23, -2.88, 20.49], [-2.23, 1.08, 20.42], [-4.41, 1.14, 30.92], [-5.37, -2.83, 30.92], [-6.27, -4.68, 30.7], [-5.31, -0.71, 30.7], [-6.39, 1.64, 30.39], [-7.29, -2.35, 30.39], [-8.23, -4.25, 30.46], [-7.33, -0.26, 30.45], [-6.97, -3.9, 29.04], [-4.28, -0.81, 29.04], [-5.24, -2.66, 28.88], [-4.34, 1.34, 28.88], [-8.91, -3.47, 28.46], [-6.3, -0.34, 28.46], [-7.21, -2.22, 28.36], [-6.33, 1.79, 28.36], [-5.94, -1.84, 27.1], [-3.27, 1.26, 27.1], [-4.21, -0.62, 26.96], [-6.85, -3.73, 26.97], [-7.9, -1.39, 26.55], [-5.25, 1.72, 26.54], [-6.18, -0.18, 26.4], [-8.85, -3.29, 26.39], [-4.91, 0.24, 25.16], [-5.75, -3.78, 25.16], [-3.18, 1.45, 25.01], [-5.84, -1.67, 25.01], [-6.86, 0.68, 24.58], [-7.75, -3.31, 24.61], [-5.16, 1.9, 24.46], [-7.83, -1.19, 24.46], [-7.41, -4.82, 23.28], [-4.74, -1.72, 23.22], [-5.7, -3.61, 23.1], [-4.8, 0.42, 23.02], [-5.87, 2.74, 22.7], [-6.73, -1.29, 22.74], [-7.7, -3.14, 22.53], [-6.77, 0.83, 22.45], [-6.44, -2.81, 21.22], [-3.71, 0.31, 21.17], [-4.73, -1.54, 21.14], [-7.34, -4.71, 21.29], [-8.37, -2.37, 20.6], [-5.65, 0.79, 20.52], [-6.66, -1.06, 20.83], [-9.21, -4.23, 20.66]], "relaxed_positions_A": [[-7.05, -2.67, 7.48], [-5.29, -0.88, 7.5], [-5.29, -2.67, 9.51], [-7.05, -0.89, 10.0], [-3.52, -2.67, 11.62], [-5.28, -0.89, 12.23], [-5.28, -2.67, 14.21], [-7.05, -0.89, 14.22], [-7.06, -2.67, 16.17], [-5.25, -0.97, 16.88], [-5.17, -2.71, 18.94], [-3.56, -0.72, 18.94], [-7.05, 0.89, 7.48], [-8.81, -4.45, 7.5], [-5.29, 0.89, 9.51], [-7.05, 2.67, 10.0], [-3.52, 0.89, 11.62], [-5.28, 2.67, 12.23], [-5.28, 0.89, 14.21], [-7.05, 2.67, 14.23], [-7.02, 0.89, 16.16], [-8.8, -4.44, 16.76], [-5.34, 0.93, 18.29], [-7.03, -4.47, 18.97], [-3.53, -2.67, 7.48], [-1.76, -0.88, 7.5], [-1.76, -2.67, 9.51], [-3.53, -0.89, 10.0], [-7.05, 0.89, 11.62], [-1.76, -0.89, 12.23], [-1.76, -2.67, 14.21], [-3.52, -0.89, 14.23], [-3.53, -2.68, 16.18], [-1.78, -0.97, 16.93], [-1.82, -2.63, 18.89], [-7.06, 2.64, 18.9], [-3.53, 0.89, 7.48], [-5.29, -4.45, 7.5], [-1.76, 0.89, 9.51], [-7.05, -4.45, 10.0], [-3.52, -6.24, 11.62], [-5.28, -4.45, 12.23], [-1.76, 0.89, 14.22], [-7.04, -4.45, 14.23], [-3.51, 0.89, 16.2], [-5.28, -4.37, 16.96], [-5.24, -6.23, 18.39], [-3.4, -4.58, 18.93], [-3.53, -6.23, 7.48], [-8.81, -0.88, 7.5], [-8.81, -2.67, 9.51], [-3.53, -4.45, 10.0], [-7.05, -2.67, 11.62], [-8.81, -0.89, 12.23], [-8.81, -2.66, 14.21], [-3.53, -4.45, 14.23], [-3.53, -6.23, 16.2], [-8.81, -0.81, 16.9], [-8.74, -2.71, 18.37], [-7.03, -0.87, 18.77], [-0.91, -0.7, 30.99], [-8.91, -1.1, 30.99], [-9.82, -2.95, 30.76], [-1.82, -2.54, 30.77], [-2.89, -0.19, 30.46], [-3.8, -4.19, 30.46], [-4.74, -6.09, 30.53], [-3.83, -2.09, 30.52], [-3.47, -5.74, 29.11], [-7.83, 0.92, 29.11], [-8.79, -0.93, 28.94], [-0.84, -0.49, 28.95], [-5.41, -5.3, 28.53], [-2.8, -2.17, 28.52], [-3.72, -4.05, 28.43], [-2.83, -0.05, 28.42], [-2.44, -3.68, 27.17], [-6.82, 2.99, 27.16], [-7.76, 1.11, 27.03], [-3.36, -5.57, 27.04], [-4.41, -3.23, 26.62], [-1.75, -0.11, 26.61], [-2.68, -2.01, 26.46], [-5.35, -5.12, 26.46], [-1.42, -1.59, 25.23], [-9.3, -2.05, 25.23], [-6.73, 3.18, 25.08], [-2.34, -3.5, 25.08], [-3.36, -1.13, 24.67], [-4.25, -5.14, 24.67], [-1.65, 0.08, 24.51], [-4.3, -3.03, 24.52], [-3.88, -6.64, 23.28], [-8.29, 0.05, 23.29], [-9.23, -1.84, 23.1], [-1.27, -1.44, 23.14], [-2.3, 0.92, 22.7], [-3.22, -3.03, 22.7], [-4.14, -4.95, 22.59], [-3.28, -0.94, 22.59], [-2.9, -4.57, 21.29], [-7.21, 2.12, 21.29], [-8.21, 0.19, 21.11], [-3.8, -6.44, 21.14], [-4.92, -4.11, 20.86], [-2.18, -1.03, 20.89], [-3.21, -2.86, 20.57], [-2.27, 1.1, 20.53], [-4.43, 1.08, 30.99], [-5.39, -2.89, 30.99], [-6.3, -4.73, 30.76], [-5.34, -0.76, 30.77], [-6.41, 1.59, 30.46], [-7.32, -2.4, 30.46], [-8.26, -4.31, 30.53], [-7.35, -0.31, 30.52], [-7.0, -3.96, 29.11], [-4.31, -0.86, 29.11], [-5.26, -2.72, 28.94], [-4.37, 1.29, 28.95], [-8.93, -3.52, 28.53], [-6.33, -0.39, 28.52], [-7.24, -2.27, 28.43], [-6.35, 1.73, 28.42], [-5.96, -1.89, 27.17], [-3.3, 1.21, 27.16], [-4.24, -0.67, 27.03], [-6.88, -3.79, 27.04], [-7.93, -1.44, 26.62], [-5.28, 1.67, 26.61], [-6.2, -0.23, 26.46], [-8.87, -3.34, 26.46], [-4.94, 0.19, 25.23], [-5.78, -3.84, 25.23], [-3.21, 1.4, 25.08], [-5.86, -1.72, 25.08], [-6.87, 0.65, 24.67], [-7.78, -3.34, 24.68], [-5.18, 1.86, 24.54], [-7.84, -1.23, 24.54], [-7.4, -4.85, 23.35], [-4.76, -1.74, 23.3], [-5.72, -3.63, 23.15], [-4.81, 0.39, 23.09], [-5.86, 2.73, 22.76], [-6.75, -1.29, 22.79], [-7.7, -3.16, 22.6], [-6.78, 0.82, 22.52], [-6.43, -2.81, 21.28], [-3.73, 0.3, 21.25], [-4.72, -1.56, 21.17], [-7.33, -4.71, 21.33], [-8.35, -2.36, 20.67], [-5.66, 0.79, 20.59], [-6.66, -1.06, 20.88], [-9.21, -4.23, 20.73]], "largest_force_eV_per_A": 0.045}, "run_times": ["structure search with the learned potential PET-MAD and D3 (156 atoms): 250 s on 16 vCPUs (AMD EPYC).", "r²SCAN+rVV10 relaxation of a slab in our DFT code, 7 runs (60 to 156 atoms): 60 to 446 s each on 16 vCPUs (Intel Xeon).", "r²SCAN+rVV10 single point of a slab in our DFT code, 7 runs (60 to 156 atoms): 37 to 284 s each on 16 vCPUs (Intel Xeon)."]}